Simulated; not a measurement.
{"formula": "BaLa3Ni2O8", "space_group": "Amm2", "property": "effective masses", "method": {"name": "r²SCAN+U without spin–orbit coupling or phonons, as the bare bands' conductivity masses, averaged over each edge's carriers at 300 K", "program": "The DFT code and BoltzTraP2 26.3.1", "known_error": "We have no test on magnets, whose masses depend strongly on the functional and the U."}, "notes": ["A carrier's mass is the harmonic mean over directions.", "The distance to the next band is the least at one k-point, among the states within 0.1 eV of the edge.", "A density-of-states mass is that of one band with both spins which would hold as many carriers.", "The moments are held in their order, which a real crystal may have lost at 300 K. Another order, even of nearly the same energy, can halve or double a heavy mass.", "Values are capped at 50 mₑ. A heavier mass is only rough, and the interpolation's noise can make it far too light.", "These masses can depend strongly on the U, and with the same U two codes differed by a quarter in one of our tests. Real carriers in such a crystal may hop as small polarons, which are left out.", "Coordinates of k are in the reciprocal axes of the conventional cell.", "The remaining notes are on the crystal's structure and ground state.", "In our tests on oxides of divalent Mn or Ni, the gap in r²SCAN with a U was mostly too narrow, by up to 1.8 eV.", "r²SCAN+U can choose the wrong magnetic order, or give one to a crystal that really has none."], "caution": "Some of these results are doubtful; see the notes after them.", "values": {"electron_mass_mₑ": 0.49, "electron_masses_by_direction_mₑ": {"along b": 0.17, "along a": 2.7, "along c": "over 50"}, "electron_density_of_states_mass_mₑ": 1.6, "effective_density_of_conduction_states_at_300_K_per_cm3": 5.1e+19, "conduction_bottom_at": "zone-boundary point k = (0, 0.5, 0.5)", "distance_to_the_next_conduction_band_of_its_spin_eV": 3.09, "distance_to_the_conduction_bottom_of_the_other_spin_eV": 1.57, "hole_mass_mₑ": 0.68, "hole_masses_by_direction_mₑ": {"along b": 0.28, "along a": 1.9, "along c": 3.0}, "hole_density_of_states_mass_mₑ": 1.9, "effective_density_of_valence_states_at_300_K_per_cm3": 6.7e+19, "valence_top_at": "zone-boundary point k = (0, 0.5, 0.5)", "distance_to_the_next_valence_band_of_its_spin_eV": 0.09, "distance_to_the_valence_top_of_the_other_spin_eV": 0.64}, "structure": {"cell": {"a": 5.473, "b": 5.439, "c": 12.837}, "sites": [["Ba", "2a", 0, 0, 0], ["La", "2a", 0, 0, 0.2805], ["La", "2b", 0.5, 0, 0.5072], ["La", "2b", 0.5, 0, 0.7838], ["Ni", "2a", 0, 0, 0.642], ["Ni", "2b", 0.5, 0, 0.1405], ["O", "2a", 0, 0, 0.4686], ["O", "2a", 0, 0, 0.8014], ["O", "2b", 0.5, 0, 0.3254], ["O", "2b", 0.5, 0, 0.9695], ["O", "8f", 0.2623, 0.2497, 0.6501]], "relaxed_in": "r²SCAN+U (U = 2.4 eV on Ni)", "starting_structure": "a calculated one from the Alexandria database"}, "ground_state": {"method": "r²SCAN+U", "program": "dft", "energy_above_hull_meV_per_atom": 15, "magnetic_order": "ferromagnetic", "kind_of_order_is_decided_in_this_method": false}, "notes_on_the_results": {"notes": ["Electrons, whose edge lies at the zone-boundary point k = (0, 0.5, 0.5): 0.17 mₑ along b, 2.73 along a and over 140 along c, with a harmonic mean of 0.49. Their density-of-states mass, that of one band with both spins which would hold as many carriers as all their valleys do, is 1.60 mₑ. At the edge's own wavevector, the next band of its spin lies 3.30 eV higher. Among the states within 0.1 eV of the edge, that vertical distance falls to about 3.09 eV. The other spin's edge lies about 1.57 eV higher.", "HSE06 puts the conduction bottom near k = (0.5, 0.34, 0), so the electrons' masses may differ from these.", "The gap of these bands, 0.57 eV, is well under HSE06's, 1.42, but HSE06 can overstate the gaps of such compounds, so either may be the nearer.", "The real crystal may be a metal, without these band edges.", "The remaining notes are on the crystal's structure and ground state.", "The magnetic order is undecided, since the lowest states are too close to rank with confidence."]}, "run_times": {"this_property": ["r²SCAN+U single point with band energies, 7 runs (14 atoms, 200 k-points, spin-polarised): from 16 s (bands at 1 k-point) to 63 s (bands at 320 k-points) on 16 vCPUs (AMD EPYC), summing to 4.6 min.", "BoltzTraP2, band interpolation and Boltzmann transport (14 atoms, 3 bands, 821 irreducible k-points): 41 s on 4 vCPUs (AMD EPYC).", "Together these used 76 vCPU-minutes."]}}